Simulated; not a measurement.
{"formula": "Rh3InC", "space_group": "Pm-3m", "property": "electric field gradients and quadrupole couplings", "method": {"name": "r²SCAN", "program": "dft", "known_error": "In our tests on 74 crystals, 83 quadrupole couplings of various elements lay typically 10% from the measured ones, and within 25% four times in five, though small ones can be far off."}, "notes": ["The gradients are for atoms at rest. Vzz is the tensor's principal value of largest size.", "Spin–orbit coupling is left out, which can move the gradients at and beside In. In our tests it moved some heavy elements' by next to nothing, and Bi's in Bi₂Se₃ by over half."], "caution": "The crystal's structure or ground state is in some doubt; see the notes after the results.", "values": {"sites": {"Rh": {"Vzz_1e21_V_per_m2": 1.07, "asymmetry": 0.0, "Vzz_axis": "along ⟨100⟩ (towards a neighbouring C)"}, "In": {"Vzz_1e21_V_per_m2": 0.0}, "C": {"Vzz_1e21_V_per_m2": 0.0}}}, "structure": {"cell": {"a": 4.083}, "sites": [["Rh", "3c", 0, 0.5, 0.5], ["In", "1a", 0, 0, 0], ["C", "1b", 0.5, 0.5, 0.5]], "relaxed_in": "r²SCAN", "starting_structure": "a calculated one from the Open Quantum Materials Database"}, "ground_state": {"method": "r²SCAN", "program": "dft", "energy_above_hull_meV_per_atom": 32, "magnetic_order": "none"}, "notes_on_the_results": {"notes": ["Among the atoms of Rh, Vzz lies along 3 different directions.", "By Löwdin's projections, Rh's d orbitals hold 8.28 electrons, and dxy + dx²−y² − (dxz + dyz)/2 − dz² is +0.55, with z along the axis of Vzz. These counts move charge from anions to cations, so they compare only between sites with like neighbours, and to about 0.03 electron. A positive imbalance makes Vzz more positive, but uneven p orbitals, which aren't counted, often outweigh it.", "The remaining notes are on the crystal's structure and ground state.", "The ground state's bands, in r²SCAN, touch or overlap only slightly, and that functional can close a real gap."]}, "run_times": {"this_property": ["r²SCAN single point with electric field gradients, 2 runs (5 atoms): 7 s (2,916 k-points) and 11 s (5,488 k-points) on 4 vCPUs (AMD EPYC).", "r²SCAN single point (5 atoms, 1,372 k-points): 6 s on 4 vCPUs (AMD EPYC).", "Together these used 96 vCPU-seconds."]}}